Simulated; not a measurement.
{"formula": "Ba2CdAl7", "space_group": "P-4m2", "property": "Bader charges", "method": {"name": "r²SCAN, with Bader's analysis of the density", "program": "our DFT code", "known_error": "In our tests on over 100 crystals, our DFT code's and VASP's mean charges of an element differed by 0.01 e in the median, and by about 0.3 e at most, in perchlorates, where our DFT code's match a calculation with all the electrons."}, "notes": ["Sites are numbered by element in the order of the structure's list, and are given only where an element's atoms differ by 0.05 e or more.", "A Bader charge is not an oxidation state: in a salt it's usually smaller, and in an alloy it also counts how the atoms share the space.", "Our own script averages the atoms' charges, and gives any maximum of the density on a bond between two like atoms of a non-metal or metalloid to those atoms.", "Electrons between the atoms, as in an electride, count as an atom's unless the density has a maximum there."], "structure": {"cell": {"a": 4.585, "c": 11.459}, "sites": [["Ba", "2g", 0, 0.5, 0.2539], ["Cd", "1a", 0, 0, 0], ["Al", "1b", 0.5, 0.5, 0], ["Al", "1c", 0.5, 0.5, 0.5], ["Al", "1d", 0, 0, 0.5], ["Al", "2g", 0, 0.5, 0.63], ["Al", "2g", 0, 0.5, 0.8658]], "relaxed_in": "r²SCAN", "starting_structure": "a calculated one from the Alexandria database"}, "values": {"mean_charges_e": {"Ba": 1.15, "Cd": -0.72, "Al": -0.23}, "charges_of_unlike_sites_e": {"Al1": -0.07, "Al2": -0.19, "Al3": -0.18, "Al4": -0.42, "Al5": -0.15}, "mean_basin_volumes_Å3": {"Ba": 27.0, "Cd": 27.2, "Al": 22.8}}, "ground_state": {"method": "r²SCAN", "program": "our DFT code", "energy_above_hull_meV_per_atom": 5, "magnetic_order": "none"}, "run_times": {"this_property": ["Our DFT code, r²SCAN single point with Bader charges (10 atoms, 384 k-points): 70 s on 4 vCPUs (Intel Xeon)."]}}